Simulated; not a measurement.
{"material": "amorphous GeO₂", "defect": "interstitial Li", "method": "These results are calculated by density functional theory, in the hybrid HSE06 unless a key names another functional. The film is modelled by 6 periodic cells, with no surface, which were chosen from 11 for a low energy and a wide gap. First the learned potential PET-MAD-S 1.6 quenched them from the melt at about 60 K/ps, with springs to keep hot anions from pairing. r²SCAN then aged each by keeping whichever of over 100 local disturbances lowered it, and r²SCAN+rVV10 relaxed it to zero stress. Plain r²SCAN then relaxed its atoms once more. Each site is a random hollow of a cell. The film only relaxes about the defect, and isn't melted or annealed with it, so an impurity that was there during growth may be bonded otherwise. The search can move the defect by a bond or more, and to another place at each charge. Our plane-wave PAW DFT code relaxed each charge at fixed volume and spin, first in r²SCAN (500 eV) from distorted starts and from the neighbouring charges' structures, and then in HSE06 (450 eV) from the best of those, at the k-point (¼, ¼, ¼), with Γ too for the band edges. Spin–orbit coupling and zero-point motion are left out. Charged cells have Kumagai and Oba's correction, and vertical levels that of Gake et al., both in our own code, with the film's dielectric constants from perturbation theory in r²SCAN, at Γ in one to three of its cells.", "known_error": "In our tests, mostly on vacancies, H and main-group guests in oxides and nitrides, a site's thermodynamic level in HSE06 moved by 0.05 eV in VASP at the same structures (root mean square), by 0.2 in a cell four times as large, and by 0.2 with 60% more starts, which moved a mean of six sites by 0.1. Most hardly moved, and a few by 1 eV or more. Those starts moved HSE06's vertical levels by 0.4 eV, and formation energies in both HSE06 and r²SCAN by 0.2, apart from two sites in Si₃N₄. Where we compared them, HSE06's gaps of such cells lay from about 1.5 eV under measured ones (SiO₂ and AlN) to about 1 over (Nb₂O₅), so whether a level near an edge is in a real film's gap isn't settled.", "check_against_measurements": "In HSE06, eleven vertical levels in amorphous oxides were 0.9 eV from measured absorption, photoemission and detrapping energies (root mean square), which misses our bar of 0.6, though an absorption also has the attraction that these leave out. The error in a change was 1.2 eV, against 2.1 for predicting none. HSE06's thermodynamic levels in two silicate glasses failed against redox potentials in melts: under 80% of pairs were in order, and changes were worse than predicting none. A melt compensates each charge and these cells don't, and the errors follow the defect's charge, by about 1 eV for each unit.", "definitions": "A level is the Fermi level at which two relaxed charges are equal in energy, whatever barrier lies between them. A vertical level keeps the atoms of its first charge, and has no attraction between electron and hole. Each method's edges are its own highest filled and lowest empty levels of the same cell with nothing added. They can be tail states, and they and the film's own traps can lie on the miscoordinated atoms that a fast quench leaves. U is the level at which a charge gains an electron less that at which it loses one. It is given only at sites where every carrier is on or beside the defect, and the spin on the Li changes in both steps with no bond between anions made or broken, so its mean needn't be the difference of the mean levels. A carrier counts as spread if under about half of it lies in a sphere of 15 atoms' volume. So small a cell can't hold a shallow, hydrogen-like state. A state with no unpaired electron is spin-restricted. Each method has its own state of each charge, which is the lowest that it found, except that one with a spread carrier has to be 0.7 eV lower to count, and one with a carrier trapped elsewhere 0.5 eV. Charges that weren't tried can be lower, as the film itself can trap further carriers. A bond is any contact within 0.45 Å of the covalent radii's sum that no third atom bridges at over 80°. Formation energies have the Fermi level at the method's own valence edge, and exchange atoms with bcc Li. They leave out what the glass itself gained, where undoing the defect shows a gain. If the Li held all the change, its formal valence would be the charge. An atom's spin or share is that in its Voronoi cell.", "charges_tried": ["+1", "0"], "site": "4 of 6", "place_angstrom": [4.84, 9.1, 6.92], "the_host_cells_atoms_by_number_of_bonds_in_r2scan": {"Ge": {"4": 35, "5": 1}, "O": {"2": 71, "3": 1}}, "structure_before_relaxing_made_from_the_r2scan_host": {"lattice_angstrom": [[11.869, 0.055, -0.05], [0.055, 12.059, -0.165], [-0.05, -0.165, 12.231]], "positions_angstrom": {"Ge1": [2.55, 2.88, 2.69], "Ge2": [0.16, 8.13, 9.55], "Ge3": [2.22, 9.86, 6.77], "Ge4": [2.23, 8.12, 4.3], "Ge5": [9.19, 2.96, 6.04], "Ge6": [11.21, 7.44, 3.66], "Ge7": [11.16, 3.97, 8.07], "Ge8": [5.9, 1.23, 11.0], "Ge9": [8.82, 8.25, 9.52], "Ge10": [4.68, 5.85, 8.45], "Ge11": [6.89, 10.37, 10.67], "Ge12": [6.5, 4.24, 6.69], "Ge13": [1.86, 4.73, -0.04], "Ge14": [11.54, 9.73, 1.49], "Ge15": [11.7, 7.22, 0.14], "Ge16": [7.9, 3.45, 0.23], "Ge17": [6.11, 8.48, 0.77], "Ge18": [5.13, 2.55, 4.39], "Ge19": [2.1, 11.96, 1.6], "Ge20": [2.7, 9.53, 9.87], "Ge21": [6.92, 7.27, 6.94], "Ge22": [1.34, 5.29, 4.46], "Ge23": [8.05, 2.07, 3.3], "Ge24": [4.08, 11.91, 5.46], "Ge25": [1.48, 6.04, 7.77], "Ge26": [4.33, 10.14, 2.8], "Ge27": [8.66, 8.74, 4.87], "Ge28": [9.0, 0.45, 7.82], "Ge29": [9.6, 11.22, 3.54], "Ge30": [2.97, 0.39, 11.22], "Ge31": [4.07, 6.73, 11.26], "Ge32": [6.05, 11.85, 8.08], "Ge33": [10.84, 10.35, 6.32], "Ge34": [8.56, 6.64, -0.04], "Ge35": [0.94, 2.29, 9.94], "Ge36": [9.85, 2.2, 10.27], "O37": [4.37, 1.22, 11.84], "O38": [3.28, 5.21, 11.53], "O39": [9.49, 7.68, 3.72], "O40": [2.87, 8.48, 5.87], "O41": [5.21, 7.05, 7.27], "O42": [9.08, 0.69, 3.06], "O43": [11.48, 9.03, -0.09], "O44": [8.48, 9.67, 10.5], "O45": [2.34, 1.27, 9.86], "O46": [1.59, 5.37, 6.18], "O47": [4.82, 11.51, 6.96], "O48": [8.25, 10.3, 4.19], "O49": [10.06, 11.11, 7.69], "O50": [2.01, 1.22, 2.9], "O51": [0.86, 10.82, 2.06], "O52": [10.17, 6.46, 0.57], "O53": [7.54, 5.65, 6.63], "O54": [7.71, 5.16, 0.26], "O55": [5.86, 9.32, 11.59], "O56": [7.14, 8.13, 5.43], "O57": [6.97, 11.96, 11.39], "O58": [2.97, 5.57, 8.55], "O59": [11.41, 1.43, 10.43], "O60": [11.81, 8.03, 2.08], "O61": [10.42, 8.44, 8.9], "O62": [5.25, 6.39, 10.01], "O63": [7.65, 2.96, 6.9], "O64": [6.16, 10.44, 9.09], "O65": [4.88, 11.04, 4.17], "O66": [0.99, 5.97, 0.82], "O67": [6.55, 1.58, 4.04], "O68": [5.6, 1.16, 9.27], "O69": [3.53, 10.83, 10.68], "O70": [0.2, 6.82, 10.7], "O71": [10.42, 4.11, 6.49], "O72": [7.63, 2.86, 1.83], "O73": [0.49, 8.37, 4.62], "O74": [2.22, 3.44, 1.09], "O75": [8.57, 6.8, 10.47], "O76": [0.52, 10.03, 7.06], "O77": [4.27, 3.02, 2.95], "O78": [3.05, 8.03, 10.7], "O79": [5.58, 4.02, 5.22], "O80": [4.06, 1.57, 5.38], "O81": [1.22, 7.71, 8.17], "O82": [4.9, 7.24, 0.55], "O83": [5.77, 9.34, 2.24], "O84": [9.91, 8.88, 6.08], "O85": [9.36, 2.65, 11.87], "O86": [0.59, 2.75, 8.27], "O87": [3.69, 11.22, 1.59], "O88": [1.74, 0.5, 0.17], "O89": [1.66, 3.67, 3.96], "O90": [2.48, 11.26, 5.71], "O91": [5.43, 4.32, 8.06], "O92": [10.85, 11.23, 4.78], "O93": [9.81, 1.43, 6.62], "O94": [7.74, 8.15, 8.17], "O95": [8.78, 1.07, 9.45], "O96": [2.99, 9.04, 3.05], "O97": [2.46, 6.46, 3.79], "O98": [8.94, 3.17, 4.34], "O99": [7.73, 7.87, 0.89], "O100": [10.05, 10.32, 2.1], "O101": [0.96, 9.63, 10.01], "O102": [9.92, 3.64, 9.26], "O103": [11.85, 5.51, 8.38], "O104": [7.47, 12.08, 7.09], "O105": [0.98, 3.76, 10.89], "O106": [3.17, 9.77, 8.22], "O107": [11.57, 5.76, 3.92], "O108": [6.6, 2.77, 11.36], "Li109": [4.84, 9.1, 6.92]}}, "gap_in_hse06_ev": 5.14, "gap_in_r2scan_ev": 3.87, "levels": [{"charges": "+1/0", "above_valence_edge_in_hse06_ev": 5.15, "below_conduction_edge_in_hse06_ev": -0.02, "above_valence_edge_in_r2scan_ev": 4.1, "notes_on_hse06": ["Here it lies above the conduction edge, so charge 0 is at best metastable.", "Here the spin changes on the atoms beside the Li, and hardly on the Li itself."]}], "vertical_levels": [{"from_charge": "0", "to_charge": "+1", "above_valence_edge_in_hse06_ev": 2.36, "below_conduction_edge_in_hse06_ev": 2.78}], "states_in_hse06": [{"charge": "+1", "unpaired_electrons": 0, "lowest_of_the_charges_tried_at_fermi_levels": "throughout the gap", "formation_energy_in_r2scan_ev": -5.25, "correction_included_in_hse06_ev": 0.33, "bonds_of_the_added_Li": "O at 1.90, O at 2.04, O at 2.11, O at 2.12 Å", "unpaired_electrons_tried_in_either_method": [0], "starts": {"HSE06": 1, "r²SCAN": 7}, "largest_force_ev_per_angstrom": 0.045, "relaxed_positions_of_atoms_that_moved_over_0.15_angstrom": {"O41": [5.27, 7.26, 7.36], "O47": [4.99, 11.21, 6.93], "O77": [4.24, 2.87, 3.03], "O80": [4.22, 1.47, 5.56], "O90": [2.52, 11.28, 5.89], "O91": [5.48, 4.47, 8.06], "O106": [3.16, 9.62, 8.25], "Li109": [4.98, 9.31, 7.83]}}, {"charge": "0", "unpaired_electrons": 1, "carriers": "on or beside the defect", "formation_energy_in_r2scan_ev": -1.15, "bonds_of_the_added_Li": "O at 1.97, O at 1.98, O at 2.02, O at 2.36 Å", "atoms_with_most_spin": [{"atom": "Ge21", "spin": 0.49, "from_the_added_atom_angstrom": 2.8, "bonds": "O at 1.80, O at 1.85, O at 1.87, O at 1.96 Å"}, {"atom": "O53", "spin": 0.17, "from_the_added_atom_angstrom": 4.4, "bonds": "Ge at 1.72, Ge at 1.85 Å"}, {"atom": "O94", "spin": 0.17, "from_the_added_atom_angstrom": 2.0, "bonds": "Ge at 1.72, Ge at 1.96, Li at 2.02 Å"}], "unpaired_electrons_tried_in_either_method": [1], "starts": {"HSE06": 1, "r²SCAN": 14}, "largest_force_ev_per_angstrom": 0.021, "relaxed_positions_of_atoms_that_moved_over_0.15_angstrom": {"Ge1": [2.39, 2.75, 2.62], "Ge2": [0.08, 8.15, 9.41], "Ge3": [2.21, 9.52, 6.83], "Ge4": [2.31, 7.95, 4.28], "Ge5": [9.01, 3.07, 6.08], "Ge8": [5.78, 1.32, 11.1], "Ge9": [8.73, 8.44, 9.51], "Ge10": [4.71, 5.99, 8.39], "Ge11": [6.91, 10.5, 10.78], "Ge12": [6.23, 4.2, 6.45], "Ge18": [4.96, 2.28, 4.26], "Ge19": [2.13, 11.79, 1.7], "Ge21": [7.24, 7.07, 6.93], "Ge24": [4.15, 11.63, 5.54], "Ge26": [4.48, 10.02, 2.95], "Ge32": [6.06, 12.03, 8.18], "O37": [4.22, 1.16, 11.86], "O38": [3.38, 5.14, 11.64], "O40": [2.81, 8.13, 5.93], "O41": [5.42, 7.22, 7.37], "O44": [8.5, 9.84, 10.57], "O45": [2.2, 1.16, 9.89], "O47": [4.78, 11.59, 7.14], "O50": [1.72, 1.14, 2.8], "O51": [1.09, 10.47, 2.13], "O52": [10.2, 6.4, 0.39], "O53": [7.09, 5.57, 5.86], "O56": [7.26, 8.21, 5.55], "O57": [6.91, 12.09, 11.49], "O58": [2.98, 5.83, 8.51], "O59": [11.37, 1.53, 10.63], "O61": [10.34, 8.57, 8.87], "O63": [7.44, 2.99, 6.83], "O64": [6.12, 10.6, 9.21], "O65": [5.09, 10.68, 4.43], "O66": [1.03, 6.01, 0.67], "O68": [5.62, 1.32, 9.36], "O70": [0.14, 6.85, 10.56], "O71": [10.2, 4.23, 6.61], "O72": [7.6, 3.01, 1.91], "O74": [2.03, 3.39, 1.05], "O75": [8.53, 6.95, 10.41], "O77": [4.12, 2.73, 2.8], "O78": [3.03, 7.99, 10.88], "O79": [5.11, 3.71, 5.22], "O80": [3.92, 1.2, 5.14], "O81": [1.04, 7.71, 7.97], "O84": [10.04, 8.97, 6.03], "O85": [9.19, 2.63, 11.91], "O86": [0.4, 2.64, 8.28], "O87": [3.79, 11.28, 1.94], "O88": [1.74, 0.17, 0.22], "O90": [2.62, 10.85, 5.72], "O91": [5.34, 4.44, 7.93], "O93": [9.72, 1.57, 6.65], "O94": [7.54, 8.48, 8.26], "O96": [3.23, 8.82, 3.12], "O97": [2.44, 6.3, 3.73], "O100": [10.19, 10.47, 2.04], "O105": [1.13, 3.79, 10.74], "O106": [3.27, 9.39, 8.24], "O108": [6.38, 2.86, 11.55], "Li109": [5.6, 9.0, 8.17]}}]}